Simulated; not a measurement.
{"formula": "Li2Y2NpS6", "space_group": "C2/m", "property": "refractive index and optical absorption", "method": {"name": "r²SCAN by independent particles, moved to HSE06's gap, without excitons, local fields, phonons or spin–orbit coupling", "program": "dft", "known_error": "We have no test on magnets, and in our tests on 54 other crystals with direct gaps over 1.2 eV, it missed the refractive index measured below the gap by 3% on average."}, "notes": ["In a magnet one shift for all transitions is crude, and those within an ion's own shell, which colour many such crystals, are missing. With Np, spin–orbit coupling could lower the edge by anything from almost nothing to about 1.2 eV, and no value from this spectrum is corrected for that. If p, d or f levels of Np form a band edge, spin–orbit coupling mixes them, which can brighten a weak or forbidden transition, though not one that parity forbids. r²SCAN misplaces the f levels of Np, so the transitions from or to them are unreliable.", "Spin–orbit coupling, which is left out, splits a partly filled f shell, and may change the gap and this spectrum markedly.", "The onsets share the error of HSE06's gap. We have no test on such magnets, and in our tests on four magnetic dioxides of actinides HSE06 missed the measured gap by 0.3 eV on average.", "The remaining notes are on the crystal's structure and ground state.", "A partly filled 5f shell has several states in r²SCAN, and a calculation can end in one that is up to 0.1 eV per atom above the lowest, with another gap and another ranking of the magnetic orders.", "The ground state's moments on neptunium are the spins alone, without the orbital moments that spin–orbit coupling brings. The real moments on neptunium, and their order, may be quite different, or they may vanish.", "r²SCAN puts the filled 5f levels of neptunium too high and the empty ones too low, so the real gap may be much wider than r²SCAN's.", "With spin–orbit coupling a gap in r²SCAN is usually too narrow, so it needn't be nearer the real one than the gap without.", "r²SCAN can choose the wrong magnetic order, or give one to a crystal that really has none."], "structure": {"cell": {"a": 6.856, "b": 11.854, "c": 6.528, "beta": 109.96}, "sites": [["Li", "4g", 0, 0.1686, 0], ["Y", "4h", 0, 0.335, 0.5], ["Np", "2c", 0, 0, 0.5], ["S", "4i", 0.2431, 0, 0.2567], ["S", "8j", 0.2399, 0.1679, 0.7428]], "relaxed_in": "r²SCAN", "starting_structure": "a calculated one from the Alexandria database"}, "values": {"refractive_index_at_long_wavelengths": 2.27, "electronic_permittivity": 5.15, "refractive_index_at_589_nm": 2.37, "refractive_index_at_589_nm_by_polarisation": {"nearly perpendicular to the ab plane": 2.26, "at 3° from a": 2.43, "along b": 2.43}, "birefringence_at_long_wavelengths": 0.146, "birefringence_at_589_nm": 0.174, "abbe_number": 15, "onset_of_direct_absorption_at_1_per_μm_eV": 3.05, "onset_above_band_gap_eV": 0.16, "onset_of_direct_absorption_at_10_per_μm_eV": 3.79, "direct_absorption_at_589_nm_per_μm": 0, "efficiency_of_an_ideal_solar_cell_0.5_μm_thick_by_direct_absorption_percent": 3.5}, "ground_state": {"method": "r²SCAN", "program": "dft", "energy_above_hull_meV_per_atom": 28, "magnetic_order": "antiferromagnetic"}, "notes_on_the_results": {"notes": ["Every transition is moved up by 1.42 eV, which makes the least direct gap 2.94 eV, as in HSE06. The band gap in HSE06 is 2.88 eV, and without phonons nothing is absorbed between the two.", "The transition across r²SCAN's least direct gap is forbidden or nearly so: its Kane energy 2|p|²/m is under 0.01 eV. The first transition at that point whose mean Kane energy is 1 eV or more lies 1.89 eV higher.", "The polarisations' onsets lie close together: their spread, from where one reaches 1 per μm to where all do, is 0.04 eV.", "Up to 10 eV, the mean ε₂, smoothed by 0.1 eV, has peaks of 6.5 at 5.9 eV and 9.2 at 8.2 eV.", "Sunlight (AM1.5G) offers 2.5 mA/cm² above the band gap of 2.88 eV, of which a film 500 nm thick on a mirror, with no reflection at its front, absorbs 1.5 by direct transitions. With only the radiative loss of a perfect absorber with that gap, a film's efficiency would be 3.5%."]}, "run_times": {"this_property": ["HSE06 single point with band energies, 2 runs (22 atoms, 18 k-points, bands at 5 k-points, spin-polarised): 7.2 to 7.7 min each on 16 vCPUs (Intel Xeon).", "PBEsol+U single point, 2 runs (22 atoms, 9 k-points, spin-polarised): 16 to 32 s each on 4 vCPUs (Intel Xeon).", "PBEsol+U single point (22 atoms, 9 k-points, spin-polarised): 35 s on 16 vCPUs (Intel Xeon).", "PBEsol+U search for the lowest filling of the orbitals (22 atoms, 9 k-points, spin-polarised, light settings): 86 s on 4 vCPUs (Intel Xeon).", "r²SCAN single point with independent-particle optics, 2 runs (22 atoms, 96 k-points, spin-polarised): 2.4 min (1 k-point for the optics, 81 empty bands) and 20 min (137 empty bands, k·p interpolation between the k-points) on 16 vCPUs (Intel Xeon).", "Together these used 10 vCPU-hours."]}}